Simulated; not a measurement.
{"formula": "Tl3Ce2USe6", "space_group": "C2/m", "property": "effective masses", "method": {"name": "r²SCAN+rVV10 without spin–orbit coupling or phonons, as the bare bands' conductivity masses, averaged over each edge's carriers at 300 K", "program": "The DFT code and BoltzTraP2 26.3.1"}, "notes": ["A carrier's mass is the harmonic mean over directions.", "The distance to the next band is the least at one k-point, among the states within 0.1 eV of the edge.", "The moments are held in their order, which a real crystal may have lost at 300 K. Another order, even of nearly the same energy, can halve or double a heavy mass.", "Values are capped at 50 mₑ. A heavier mass is only rough, and the interpolation's noise can make it far too light.", "In reality an actinide's 5f bands are much changed by spin–orbit coupling and by correlation, which are left out, so the figures for any edge that is made of them are only a rough guide.", "The remaining notes are on the crystal's structure and ground state.", "r²SCAN leaves the 4f electron of trivalent Ce at the Fermi level, which can make an insulator a metal. A partly filled 4f shell has several states in r²SCAN, and a calculation can end in one that is up to 0.1 eV per atom above the lowest.", "A partly filled 5f shell has several states in r²SCAN, and a calculation can end in one that is up to 0.1 eV per atom above the lowest, with another gap and another ranking of the magnetic orders.", "The ground state's moments on uranium are the spins alone, without the orbital moments that spin–orbit coupling brings. The real moments on uranium, and their order, may be quite different, or they may vanish.", "r²SCAN puts the filled 5f levels of uranium too high and the empty ones too low, so the real gap may be much wider than r²SCAN's.", "With spin–orbit coupling a gap in r²SCAN+rVV10 is usually too narrow, so it needn't be nearer the real one than the gap without.", "r²SCAN+rVV10 can choose the wrong magnetic order, or give one to a crystal that really has none."], "caution": "Some of these results are doubtful; see the notes after them.", "structure": {"cell": {"a": 7.455, "b": 12.909, "c": 8.052, "beta": 107.97}, "sites": [["Tl", "2a", 0, 0, 0], ["Tl", "4g", 0, 0.3326, 0], ["Ce", "4h", 0, 0.1666, 0.5], ["U", "2d", 0, 0.5, 0.5], ["Se", "4i", 0.242, 0, 0.7136], ["Se", "8j", 0.2353, 0.3354, 0.7121]], "relaxed_in": "r²SCAN+rVV10", "starting_structure": "a calculated one from the Alexandria database"}, "values": {"electron_mass_mₑ": 13, "electron_masses_by_direction_mₑ": {"along b": 8.9, "along a": 9.0, "normal to the ab plane": "over 50"}, "electron_density_of_states_mass_mₑ": 15, "effective_density_of_conduction_states_at_300_K_per_cm3": 1.4e+21, "distance_to_the_next_conduction_band_of_its_spin_eV": 0.0, "hole_mass_mₑ": 11, "hole_masses_by_direction_mₑ": {"along b": 7.0, "along a": 7.8, "normal to the ab plane": "over 50"}, "hole_density_of_states_mass_mₑ": 11, "effective_density_of_valence_states_at_300_K_per_cm3": 9.1e+20, "distance_to_the_next_valence_band_of_its_spin_eV": 0.0}, "ground_state": {"method": "r²SCAN+rVV10", "program": "dft", "energy_above_hull_meV_per_atom": 4, "magnetic_order": "antiferromagnetic", "kind_of_order_is_decided_in_this_method": false}, "notes_on_the_results": {"notes": ["Electrons: 8.93 mₑ along b, 8.98 along a and 180 normal to the ab plane, with a harmonic mean of 13.1. Their density-of-states mass, with all bands and valleys, is 14.6 mₑ. At the edge's own wavevector, the next band of its spin lies 0.01 eV higher. Among the states within 0.1 eV of the edge, that vertical distance falls to zero.", "Holes: 7.03 mₑ along b, 7.75 along a and 820 normal to the ab plane, with a harmonic mean of 11.0. Their density-of-states mass, with all bands and valleys, is 11.0 mₑ. At the edge's own wavevector, the next band of its spin lies 0.08 eV lower. Among the states within 0.1 eV of the edge, that vertical distance falls to zero.", "HSE06 puts a band edge in another valley, so the masses may differ from these.", "The gap of these bands, 0.70 eV, is well under HSE06's, 1.54, so their edges may be other states than the real ones, or have other shapes.", "The conduction band may be cerium's 4f, which r²SCAN misplaces.", "The magnetic cell is twice as large as the crystal's primitive cell. That folds the bands, so the next band can be the same one, brought from another wavevector.", "The remaining notes are on the crystal's structure and ground state.", "The magnetic order is undecided, since the states that were compared may fill their orbitals differently.", "The ground state's band edges weren't searched for again with spin–orbit coupling, so its gap with that may be too wide."], "on_the_method": {"known_error": "We have no test on magnets or on bands as narrow as its electrons' and holes', whose masses depend strongly on the functional, and whose real carriers often hop as small polarons."}}, "run_times": {"this_property": ["r²SCAN+rVV10 single point with band energies, 7 runs (24 atoms, 54 k-points, spin-polarised): from 12 min (bands at 1 k-point) to 26 min (bands at 270 k-points) on 16 vCPUs (Intel Xeon), summing to 2.2 h.", "BoltzTraP2, band interpolation and Boltzmann transport (24 atoms, 30 bands, 452 irreducible k-points): 8 s on 4 vCPUs (AMD EPYC).", "Together these used 36 vCPU-hours."]}}